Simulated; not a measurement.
{"formula": "Sr4Bi3", "space_group": "I-43d", "property": "phonon-limited electrical resistivity", "method": {"name": "Harmonic phonons and their coupling to the electrons by linear response in r²SCAN, without spin–orbit coupling, and then the Boltzmann equation, whose result our own script scales to the converged plasma energy", "program": "dft", "known_error": "In our tests it gave 0.35 to 1.6 times the measured resistivities of 37 compounds, and typically 0.85 times."}, "notes": ["The mesh of phonons stands for a supercell 18 Å wide. The electrons' smearing of 0.4 eV, with which the phonons were calculated, can hide a weak charge-density wave. For the sums over the Fermi surface, the phonons and their coupling were interpolated onto a much denser mesh.", "The wire is a square one along an edge of the cubic cell, whose walls scatter every electron diffusely. Wires in other directions may differ: in our two tests on cubic metals, they gave up to 7% more in NiAl, and about twice as much in ReO₃.", "The mean free path isn't scaled to the converged plasma energy, and its convergence with the mesh for the Fermi surface wasn't checked. With an eighth of the points on the mesh for the Fermi surface, the resistivity comes out within 1%, and the wire's differs by under 1%. The full mesh's density of states is within 3% of the converged one. The phonons' own mesh wasn't refined.", "Spin–orbit coupling is left out, which may matter with Bi.", "In our tests on 20 superconductors, λ in r²SCAN was typically 1.5 times the value inferred from experiment.", "The remaining notes are on the crystal's structure and ground state.", "A real form can lie above another if it is made at high pressure or temperature. DFT can also misrank two forms, as r²SCAN puts rutile above anatase, and hcp Co above bcc."], "caution": "Some of these results are doubtful; see the notes after them.", "values": {"resistivity_300K_microohm_cm": 180, "resistivity_rise_300K_percent_per_K": 0.34, "resistivity_77K_microohm_cm": 40, "resistivity_of_8nm_wire_along_best_of_three_axes_300K_microohm_cm": 240, "current_weighted_mean_free_path_300K_nm": 4.2, "drude_lifetime_300K_fs": 8.8, "electronic_thermal_conductivity_by_wiedemann_franz_300K_W_per_m_K": 4.2, "plasma_energy_eV": 1.8, "root_mean_square_fermi_speed_1e6_m_per_s": 0.23, "states_of_both_spins_at_fermi_level_per_eV_per_atom": 0.86, "electron_phonon_coupling_lambda": 0.46, "transport_electron_phonon_coupling": 0.46, "phonon_energy_below_which_half_of_the_transport_coupling_lies_meV": 6.7, "phonon_energy_below_which_half_of_the_resistivity_at_77K_lies_meV": 6.4}, "structure": {"cell": {"a": 10.104}, "sites": [["Sr", "16c", 0.0731, 0.0731, 0.0731], ["Bi", "12a", 0.375, 0, 0.25]], "relaxed_in": "r²SCAN+rVV10", "starting_structure": "a measured one from the Crystallography Open Database"}, "ground_state": {"method": "r²SCAN+rVV10", "program": "dft", "energy_above_hull_meV_per_atom": 22, "magnetic_order": "none"}, "notes_on_the_results": {"notes": ["The values aren't for the structure given, but for the one to which it relaxes again in r²SCAN without dispersion forces, where its volume is 2.0% larger.", "The density of states is averaged over much less than 0.1 eV, and a mean over that range differs from it.", "In μΩ cm, the resistivity is 1207 times the transport coupling, λ_tr, over the square of the plasma energy in eV, times 0.99 for how fully 300 K excites the phonons, and times 1.00 for the rest: the current favours the states that scatter least, and the bands change within kT of the Fermi level. The rise with temperature and the value at 77 K are by Ziman's formula, which at 77 K lay 10 to 80% above the full Boltzmann equation in our tests.", "The remaining notes are on the crystal's structure and ground state.", "The crystal lies 22 meV per atom above another structure of this formula, one built by analogy with a form of Sr₄As₃, in space group Pbam.", "Spin–orbit coupling takes the ground state's density of states at the Fermi level from 0.81 to 0.40 per eV per atom. So large a change may come from a sharp peak, and is then unreliable."]}, "run_times": {"this_property": ["r²SCAN single point (14 atoms, 3×3×3 k-mesh): 24 s on 4 vCPUs (Intel Xeon).", "r²SCAN relaxation, 2 runs (14 atoms): 14 s (6×6×6 k-mesh, 2 steps) and 15 s (5×5×5 k-mesh, 4 steps) on 16 vCPUs (Intel Xeon).", "r²SCAN DFPT electron–phonon coupling with its ground state, Boltzmann resistivity and Eliashberg equations (14 atoms, 4×4×4 k-mesh, 2×2×2 q-mesh, 10×10×10 fine k- and q-mesh): 16 min on 60 vCPUs (Intel Xeon).", "Together these used 16 vCPU-hours."]}}